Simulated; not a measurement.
{"formula": "Cu2CoGaO4", "space_group": "P-3m1", "property": "effective masses", "method": {"name": "r²SCAN+U without spin–orbit coupling or phonons, as the bare bands' conductivity masses, averaged over each edge's carriers at 300 K", "program": "The DFT code and BoltzTraP2 26.3.1"}, "notes": ["A carrier's mass is the harmonic mean over directions.", "The distance to the next band is the least at one k-point, among the states within 0.1 eV of the edge.", "Coordinates of k are in the reciprocal axes of the conventional cell.", "The remaining notes are on the crystal's structure and ground state.", "r²SCAN binds monovalent Cu in oxides too weakly against divalent Cu and the metal, by about 0.1 eV for each Cu atom in our test against measurement. So it makes Cu₂O unstable against CuO and Cu, though the real one is stable.", "r²SCAN+U puts Cu's and Ag's filled d levels too high, so such a compound's gap is typically 0.8 to 1.5 eV too narrow, and can close."], "caution": "Some of these results are doubtful; see the notes after them.", "structure": {"cell": {"a": 2.904, "c": 11.331}, "sites": [["Cu", "2d", "1/3", "2/3", 0.2452], ["Co", "1a", 0, 0, 0], ["Ga", "1b", 0, 0, 0.5], ["O", "2d", "1/3", "2/3", 0.0841], ["O", "2d", "1/3", "2/3", 0.4091]], "relaxed_in": "r²SCAN+U (U = 2.3 eV on Co)", "starting_structure": "a calculated one from the Open Quantum Materials Database"}, "values": {"electron_mass_mₑ": 1.6, "electron_masses_by_direction_mₑ": {"in the ab plane": 1.2, "along c": 4.0}, "electron_density_of_states_mass_mₑ": 5.2, "effective_density_of_conduction_states_at_300_K_per_cm3": 3e+20, "conduction_bottom_at": "near k = (0.33, 0, 0.44)", "distance_to_the_next_conduction_band_eV": 0.8, "hole_mass_mₑ": 3.2, "hole_masses_by_direction_mₑ": {"in the ab plane": 2.2, "along c": 29}, "hole_density_of_states_mass_mₑ": 21, "effective_density_of_valence_states_at_300_K_per_cm3": 2.5e+21, "valence_top_at": "L", "distance_to_the_next_valence_band_eV": 0.0}, "ground_state": {"method": "r²SCAN+U", "program": "dft", "energy_above_hull_meV_per_atom": 21, "magnetic_order": "none"}, "notes_on_the_results": {"notes": ["HSE06 puts the valence top near k = (0.3, 0.31, 0), so the holes' masses may differ from these.", "The gap of these bands, 1.46 eV, is well under HSE06's with spin–orbit coupling, 2.54, but HSE06 can overstate the gaps of such compounds, so either may be the nearer."], "on_the_method": {"known_error": "We have no test on bands as narrow as its holes', whose masses depend strongly on the functional and the U, and whose real carriers often hop as small polarons."}}, "run_times": {"this_property": ["r²SCAN+U single point with band energies, 3 runs (8 atoms, 676 k-points): from 10 s (bands at 2 k-points) to 24 s (bands at 88 k-points) on 4 vCPUs (Intel Xeon), summing to 52 s.", "r²SCAN+U single point with band energies, 3 runs (8 atoms, 676 k-points): from 8 s to 26 s (both of those: bands at 320 k-points) on 16 vCPUs (Intel Xeon), summing to 44 s.", "BoltzTraP2, band interpolation and Boltzmann transport (8 atoms, 4 bands, 584 irreducible k-points): 14 s on 4 vCPUs (AMD EPYC).", "Together these used 16 vCPU-minutes."]}}